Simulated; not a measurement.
{"formula": "Cd3BeSe4", "space_group": "P-43m", "property": "point defect", "of": {"defect": "Li on Cd's site"}, "method": {"name": "r²SCAN+rVV10 supercell at one k-point, searched from several starting structures in PBEsol, corrected for its size, and set against HSE06's band edges", "program": "VASP 6.6.1, with our DFT code for the band edges and the permittivity, and pydefect 0.10.1 for the correction", "known_error": "Twenty-four acceptors' levels were 0.26 eV from measured ones on average, and mostly too deep, and localised holes were up to 0.8 eV too deep; formation energies were 0.5 eV off for Schottky and Frenkel pairs, nearly all in halides, and a like calculation of neutral oxygen vacancies was 0.8 eV off."}, "notes": ["Charges from +3 to −1 were calculated, in a supercell of 48 atoms whose images lie 10.1 Å apart. There, at one mean-value k-point, away from Γ, VASP relaxed 14 defect structures with PBEsol, and then, with r²SCAN+rVV10, the best at each charge that the defect held. A relaxation stops, often at its first step in the second functional, once it is predicted to gain under 4 meV more in the first or 8 meV in the second, and that gain is counted. One that runs out of steps may have up to 50 meV left. The size correction (after Kumagai and Oba) uses a static permittivity of 9.6.", "Only the nearest neighbours are listed, so longer bonds may be left out.", "The remaining notes are on the crystal's structure and ground state.", "The gap in r²SCAN+rVV10 is typically 20 to 30% too narrow, by our tests."], "caution": "Some of these results are doubtful; see the notes after them.", "values": {"host_band_gap_eV": 2.12, "stable_charges": [0, -1], "further_charges_may_be_stable": true, "transition_levels": [{"charges": "0/-1", "above_valence_band_eV": 0.32, "below_conduction_band_eV": 1.8}], "formation_energy_with_fermi_level_at_valence_band_top_eV": {"0": 0.88, "-1": 1.2}, "formation_energy_with_fermi_level_in_mid_gap_eV": 0.14, "growth_for_these_energies": {"favours_the_defect": "most", "chemical_potentials_from_elements_at_0_K_eV": {"Li": -2.13, "Cd": -1.45}, "in_equilibrium_with": ["the phases into which the crystal would decompose, in its place", "elemental Se", "solid CdSe from the Materials Project", "solid Li₂Se from the Materials Project"]}, "unpaired_electrons": {"0": 1, "-1": 0}}, "structure": {"cell": {"a": 5.855}, "sites": [["Cd", "3c", 0, 0.5, 0.5], ["Be", "1a", 0, 0, 0], ["Se", "4e", 0.2238, 0.2238, 0.2238]], "relaxed_in": "r²SCAN+rVV10", "starting_structure": "a calculated one from the Alexandria database"}, "ground_state": {"method": "r²SCAN+rVV10", "program": "our DFT code", "energy_above_hull_meV_per_atom": 37, "magnetic_order": "none"}, "notes_on_the_results": {"notes": ["Aligned by the mean electrostatic potential, HSE06's valence-band top lies 0.27 eV below r²SCAN+rVV10's, and its conduction-band bottom 0.22 eV above r²SCAN+rVV10's, whose gap is 1.63 eV with the supercell's settings. Unless it is said below, a deep level stays put while those edges move, so its depth changes by that edge's shift.", "At the level (0/−1) the hole is localised on a single Se (one with 1 Be, 2 Cd and 1 Li neighbours), though it is at the point of spreading. Its energy is taken from the orbital that it empties, in the distorted cell with that orbital filled, since r²SCAN would spread it out, and moves with the valence-band top from r²SCAN to HSE06. In our tests holes that spread this far over their neighbours came out 0.2 to 0.3 eV too deep in a cell of the usual size. So this acceptor may really be shallow. It isn't known whether the defect can turn positive, since no starting structure put a second hole into the first one's distortion.", "At a charge of −1, it has 4 Se at 2.53 Å, where Cd had 4 Se at 2.64 Å. At a charge of 0 the defect has the localised hole. 42% of its orbital is on one Se, with 22% in all on three more Se nearby. The first Se's bond to Be, of 2.23 Å, lengthens by 0.06 Å, its bond to Li, of 2.53 Å, lengthens by 0.30 Å, and its 2 bonds to Cd, of 2.61 Å, lengthen by 0.06 Å. The Se moves 0.22 Å relative to those neighbours.", "These energies put the crystal 37 meV per atom above its competing phases of other formulas, so it is taken as level with them, which narrows the chemical potentials' range or fixes them.", "The following capture's numbers are only for information, and aren't settled, since the carrier is loosely trapped, and in GaN such a one's emission came out 0.8 eV too low. At a charge of 0 the defect can capture an electron from the conduction-band bottom, which frees 1.80 eV. The atoms then move, by 3.3 amu^½ Å in mass-weighted distance, and give 0.33 eV to phonons, so the emission peaks at 1.47 eV. Of that relaxation, 0.10 eV is the correction for the cell's size, mostly for the ions' polarisation beyond it. The motion and its forces are only those within the cell. By the forces that set off that motion, the phonons' mean energy is 32 meV, and so the Huang–Rhys factor is 10. That makes the band 0.24 eV wide at half its height in the cold, and 0.32 eV at 300 K. The two states' parabolas cross 1.6 eV up, which is the classical barrier to capture without light. Any error in HSE06's gap passes into these energies.", "These further numbers aren't settled. A state at a charge of +1 isn't counted, since this method can't put a further, loosely held hole on the same footing as the trapped first one. If it is counted, then by r²SCAN+rVV10's own states, at +2, +1 and −1, without the trapped one, (+1/−1) lies 0.00 eV above the valence-band top.", "With the Fermi level less than 0.92 eV below the conduction-band bottom its energy is below zero, so it would form until it had pushed the Fermi level back."]}, "run_times": {"this_property": ["Our DFT code, r²SCAN single point, 2 runs (8 atoms): 6 s (54 k-points) and 11 s (256 k-points) on 4 vCPUs (AMD EPYC).", "Our DFT code, r²SCAN single point with band energies, 2 runs (8 atoms, 54 k-points): 7 s (bands at 6 k-points) and 8 s (bands at 19 k-points) on 4 vCPUs (AMD EPYC).", "Our DFT code, HSE06 single point with band energies (8 atoms, 54 k-points, bands at 1 k-point): 24 s on 16 vCPUs (AMD EPYC).", "Our DFT code, r²SCAN single point with band energies (8 atoms, 5×5×5 k-mesh, bands at 4 k-points): 7 s on 4 vCPUs (AMD EPYC).", "Our DFT code, r²SCAN DFPT Γ-point phonons, permittivity and Born charges with their ground state (8 atoms, 5×5×5 k-mesh, further k-points of its own for the field's response): 39 s on 16 vCPUs (AMD EPYC).", "pydefect, finite-size charge corrections, 20 runs: 2 to 3 s each on 4 vCPUs (AMD EPYC), summing to 46 s.", "Its runs, timed or not, include those on the perfect crystal, and any on an element, but not those behind its hull of competing phases."]}}